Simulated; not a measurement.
{"step": "Ru(CH2CHCH2)2(cod)* → Ru(CH2CHCH2)(cod)* + CH2CHCH2*", "covered_by": "CH2CHCH2*, 3 in the cell, or 1.9 a nm²", "abbreviations": {"cod": "1,5-cyclooctadiene, C8H12"}, "face": "Ru(0001)", "about": "Part of a network of reactions for the thermal atomic layer deposition of Ru on itself. The slab was cut from the crystal at rev-vdW-DF2's lattice (a = 2.711, c = 4.276 Å), and is 6.4 Å thick, with its lowest 50% of atoms held. In rev-vdW-DF2's tests of this slab with Cl, CO and an adatom, a finer k-mesh than the energies' moved an energy of adsorption by up to 0.01 eV (0.5%), a wider cell (where the site was the same) by 0.01 eV (0.6%), and more held layers by 0.07 eV (3.3%), where the percentages are of those energies' mean size.", "method": "Plane-wave PAW DFT in our DFT code. rev-vdW-DF2 made the structures and vibrations, from starts that learned potentials proposed, and r²SCAN+rVV10, optB88-vdW and RPBE are single points on those structures. optB88-vdW is close kin to rev-vdW-DF2, so their agreement shows little. RPBE has no dispersion, so it binds large fragments too weakly, to the slab and to each other. A star marks what is adsorbed. Energies are electronic, with no zero-point energy unless they say so. PET-MAD ran with D3 dispersion. The slab is Ru100, with its lowest 50 atoms held, in a cell of 1.59 nm² by 27.5 Å, with a dipole correction. Its k-mesh is 2×2 shifted for structures and 3×3 shifted for energies, which are extrapolated from a Gaussian smearing of 0.2 eV. Each energy had a search for lower electronic states. rev-vdW-DF2's also tested for a magnet, and the other methods have spin only where it found one. In a bond or a structure the slab's atoms are marked (s) and the layer's (l), and z is from the slab's highest atom under the layer alone. Atoms count as bonded within 1.22 times the sum of their covalent radii plus 0.1 Å, and hollows of different stacking aren't told apart. Wavenumbers are with the slab held still, so by the reduced mass the stretch of a bond to one of its atoms is too low, by up to about half where that atom is much the lighter. The layer is held still too, so the stretch of a heavy atom's bond to one of its light atoms can be several times too low. The layer's copies are spectators, and whatever the equation names is added to them. Every structure has that same count, which stay whole on the slab but are arranged anew, and its energy is taken against the layer alone, as its own search arranged it, which needn't be the lowest way. What is added can squeeze the spectators into the rest of a small cell, which can cost more than on a wide face at this coverage. Only a metal atom that is added, bare or in a complex, may bond to spectators, and not if one of its ligands is their like. Any other bond to one counts as another species, and so as another step. Whether such a layer would form, or last at a process's temperature, isn't tested here. Each reactant and product is at its lowest found, in a cell of its own with the whole layer. But Ru(CH2CHCH2)2(cod)* was sought by landing the free molecule, so a lower form may lie behind a barrier. A path may pass through such a form, and the values still count from the given one.", "the_layer_alone_in_rev-vdW-DF2": {"copies_by_their_bonds": {"C to 1 Ru (×2); C to 2 Ru": 3}}, "search": "The learned potential PET-MAD began 32 scans, tried tops in 80 further arrangements of the spectators, and refined the lowest. DFT tried 2 of its lowest paths, and a lower one may exist. Moves between sites, of the spectators too, are taken to be faster than the step.", "known_errors": ["Against 15 barriers of small molecules on Ru, Rh, Ir and NiAl, derived from measurements (three are those of functionals that match molecular beams, one of them RPBE), the mean absolute error was 0.41 eV (46% of the mean size) in rev-vdW-DF2, 0.50 (55%) in r²SCAN+rVV10, 0.35 (39%) in optB88-vdW and 0.16 (18%) in RPBE. On average rev-vdW-DF2 put the 7 from the gas 0.56 eV (77%) too low, the 5 splittings on the surface 0.29 eV (31%) too low and the 3 recombinations 0.28 eV (22%) too high. In rev-vdW-DF2, 29 differences between them of over 0.2 eV (0.87 on average) were 58% off, and 86% had the right sign. So rev-vdW-DF2 missed our pass mark (0.2 eV and 25%, with differences under 50% off and 85% right in sign). RPBE met it. Trends between faces are barely tested. No measured case had a halogen, a precursor or a large ligand, or was on Mo or a silicide.", "In all 26 whole reactions that were checked against tabulated enthalpies (of metal halides, carbonyls and RuO₄), all four methods put the way from the gaseous precursor to the film too far uphill, by a mean 1.6 to 1.9 eV a molecule (47% to 57% of the mean size). Their spread doesn't show this error, and how it's shared among the steps is unknown.", "That check is of clean faces. Among spectators only two values were checked, water's binding among O on Ru and CO's barrier to burning among O on Rh (with 0.44 of a layer, against the measured 0.5), and the mean absolute error was 0.18 eV (20% of the mean size) in rev-vdW-DF2, 0.33 (37%) in r²SCAN+rVV10, 0.18 (21%) in optB88-vdW and 0.27 (30%) in RPBE. These are too few for a pass.", "A lower arrangement may exist. A fragment that is no step's reactant has seldom had such a start.", "Of 161 random states and tops on covered faces, a search twice as long from another seed found one lower by over 0.1 eV for 29 (18%), by 1.12 eV at most, and only a higher one for 25. It found one for 1 of the 2 that had none.", "In 14 random cases with no spin in the narrower cells, VASP's r²SCAN+rVV10 gave the saddles' heights over their two ends within 0.008 eV of this program's on average (1.0% of their mean size), and 0.04 eV at worst."], "outcome": "On the lowest proposed path DFT couldn't converge this step's saddle, so the barrier is only an estimate, which may be too high or too low. The top is no stationary point: DFT relaxed it with its reacting coordinates held where PET-MAD's path was highest, and with springs on any other bond within the adsorbate that was about to part. Its distances from the slab were held too, as a first relaxation slid away from that point or was otherwise unsound. ", "in_rev-vdW-DF2": {"apart": {"Ru(CH2CHCH2)2(cod)*": "C to 1 Ru; C to 3 Ru; H to 1 Ru (×2)"}, "at_the_top": {"bonds_to_the_slab_Å": {"C10–Ru(s)": [2.37], "C13–Ru(s)": [2.31], "C15–Ru(s)": [2.27, 2.29], "H17–Ru(s)": [1.91]}, "own_bonds_Å": {"Ru1–C2": 2.2, "Ru1–C5": 2.17, "C2–C5": 1.42, "Ru1–C7": 2.23, "C5–C7": 1.41, "Ru1–C10": 2.4, "Ru1–C13": 2.4, "C10–C13": 1.44, "C13–C15": 1.47, "C15–H17": 1.16, "Ru1–C18": 2.19, "Ru1–C20": 2.18, "C18–C20": 1.43, "C20–C22": 1.52, "C22–C25": 1.53, "Ru1–C28": 2.21, "C25–C28": 1.51, "Ru1–C30": 2.2, "C28–C30": 1.41, "C30–C32": 1.51, "C18–C35": 1.52, "C32–C35": 1.54}, "bader_charge_e": -0.26, "bader_charges_e": {"Ru1": 0.72, "C2": -0.1, "C5": -0.08, "C7": -0.13, "C10": -0.25, "C13": -0.14, "C15": -0.27, "C18": -0.1, "C20": -0.11, "C22": 0.04, "C25": 0.03, "C28": -0.15, "C30": -0.09, "C32": 0.06, "C35": 0.05}, "work_function_eV": {"the_layer_alone": 4.36, "with_it": 3.66}, "to_the_nearest_spectators_Å": ["H12–H(l) 2.48", "H14–H(l) 2.95", "C28–H(l) 3.02"]}}, "notes": ["The clean face's top is no saddle.", "In RPBE the reactant lies above the free molecule at this structure, so barriers and rates from that state mean little there."], "doubts": ["The barrier to getting through the layer from the gas has no estimate here, and may be what limits this step.", "Some of these results are doubtful; see the notes after them."], "notes_on_the_results": {"doubts": ["On PET-MAD 13 of 112 starts of Ru(CH2CHCH2)2(cod)* on the clean face broke up, so it may split as it lands. Its state is only the lowest that stayed whole."]}, "run_times": ["a search for a fragment's layers with the learned potential PET-MAD (212 atoms): 12,002 s on 16 vCPUs (Intel Xeon).", "anneals by molecular dynamics, and relaxations with a learned potential, and not DFT (124 atoms): 135 s on one shared H100.", "relaxations with a learned potential, and not DFT (124 atoms): 1 s on one shared H100.", "rev-vdW-DF2 relaxation of a slab in our DFT code, 4 runs (124 atoms): 267 to 619 s each on 16 vCPUs (Intel Xeon).", "rev-vdW-DF2 single point on a slab in our DFT code, with a search for lower electronic states, 4 runs (124 to 161 atoms): 49 to 1,532 s each on 16 vCPUs (AMD EPYC, Intel Xeon).", "a search for a fragment's poses with the learned potential PET-MAD (137 atoms): 1,658 s on 16 vCPUs (Intel Xeon).", "a search for a step's saddles with the learned potential PET-MAD, 2 runs (137 to 161 atoms): 3,021 to 4,543 s each on 16 vCPUs (Intel Xeon).", "a search for a fragment's poses among spectators with the learned potential PET-MAD (161 atoms): 582 s on 16 vCPUs (AMD EPYC).", "rev-vdW-DF2 search for a saddle and its ends in our DFT code, with the learned potential PET-MAD choosing the steps, 2 runs (161 atoms): 3,922 to 9,252 s each on 16 vCPUs (Intel Xeon).", "r²SCAN+rVV10 single point on a slab in our DFT code, with a search for lower electronic states, 2 runs (124 to 161 atoms): 367 to 635 s each on 16 vCPUs (AMD EPYC, Intel Xeon).", "optB88-vdW single point on a slab in our DFT code, with a search for lower electronic states, 2 runs (124 to 161 atoms): 197 to 220 s each on 16 vCPUs (AMD EPYC, Intel Xeon).", "RPBE single point on a slab in our DFT code, with a search for lower electronic states, 2 runs (124 to 161 atoms): 111 to 139 s each on 16 vCPUs (AMD EPYC, Intel Xeon).", "rev-vdW-DF2 relaxation of a held top in our DFT code, with the learned potential PET-MAD choosing the steps, 2 runs (161 atoms): 187 to 437 s each on 16 vCPUs (Intel Xeon).", "rev-vdW-DF2 force constants of an adsorbate by finite differences in our DFT code, 7 runs (161 atoms): 1,375 to 2,873 s each on 16 vCPUs (Intel Xeon)."]}